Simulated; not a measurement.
{"formula": "Sc2HfCo5B2", "space_group": "P4/mbm", "property": "magnetic ground state among collinear orders", "method": {"name": "r²SCAN", "program": "dft", "known_error": "On metals of V to Ni other than oxides and halides in our tests, it told rightly whether a magnet has a net moment or is an antiferromagnet in 82 of 96, made strong magnets' net moments 14% too large on average, and gave moments to 13 of 22 that have no magnetic order. Its competing phases and elements may have used any of our builds. Put on one zero, their energies agreed within 0.13 meV per atom in nine of ten, but about one magnetic run in fifty ended in another state."}, "notes": ["The moments are spins alone, and a site's is that within a sphere whose radius is about 0.4 of its atom's shortest bond.", "A label such as Co1 counts that element's sites, in the structure's order.", "The values with spin–orbit coupling rest on a further run, with no atom moved and the spins started along c. All the others leave it out.", "The polarisation is averaged over about 0.1 eV.", "Moments that are too large can reverse the polarisation's sign, as they do in iron.", "r²SCAN puts the magnetic metals Cr, Fe and Co too low in energy beside many of their compounds, so one that has been made can seem unstable, most of all where that element is among its competing phases.", "In our tests r²SCAN made most magnetic metals' net moments too large, a few by over half. A weak moment can be several times too large, and even a large one may not be real."], "caution": "Some of these results are doubtful; see the notes after them.", "structure": {"cell": {"a": 8.909, "c": 3.018}, "sites": [["Sc", "4g", 0.1749, 0.6749, 0], ["Hf", "2a", 0, 0, 0], ["Co", "2c", 0, 0.5, 0.5], ["Co", "8j", 0.0698, 0.2299, 0.5], ["B", "4g", 0.3822, 0.8822, 0]], "relaxed_in": "r²SCAN", "starting_structure": "a calculated one from the Alexandria database"}, "values": {"magnetic_order": "ferrimagnetic", "kind_of_order_is_decided_in_this_method": false, "net_moment_μB_per_formula_unit": 0.28, "magnetisation_T": 0.028, "site_moments_μB": {"Hf": [0.1, -0.1], "Co1": 0.56, "Co2": [0.65, -0.71]}, "spin_polarisation_at_fermi_level_percent": 5, "with_spin_orbit": {"sizes_of_spin_moments_μB": {"Co": {"from": 0.58, "to": 0.71}}, "net_spin_moment_μB_per_formula_unit": 0.3}, "without_it_on_the_same_k_points": {"sizes_of_spin_moments_μB": {"Co": {"from": 0.58, "to": 0.71}}, "net_spin_moment_μB_per_formula_unit": 0.31}, "list_of_orders": [{"order": "the ground state's order (spins opposed in half of the Co1–Co2 pairs at 2.49 Å, none of the Co2–Co2 pairs at 3.02 Å and none of the Co1–Co1 pairs at 6.30 Å)", "energy_meV_per_magnetic_atom": -7.0}, {"order": "spins opposed in half of the Co1–Co2 pairs at 2.49 Å, none of the Co2–Co2 pairs at 3.02 Å and all of the Co1–Co1 pairs at 6.30 Å", "energy_meV_per_magnetic_atom": -6.7}, {"order": "spins opposed in 5/8 of the Co1–Co2 pairs at 2.49 Å, 1/8 of the Co2–Co2 pairs at 3.02 Å and none of the Co1–Co1 pairs at 6.30 Å", "energy_meV_per_magnetic_atom": -4.4}, {"order": "spins opposed in all of the Co1–Co2 pairs at 2.49 Å, none of the Co2–Co2 pairs at 3.02 Å and none of the Co1–Co1 pairs at 6.30 Å", "energy_meV_per_magnetic_atom": 0}]}, "ground_state": {"method": "r²SCAN", "program": "dft", "energy_above_hull_meV_per_atom": 36}, "notes_on_the_results": {"notes": ["Another order lies about as low in the rougher runs, and the net moment is small, so the kind of order isn't decided.", "By their coarse meshes of k-points, the list's energies can be several meV off.", "Spins are opposed in half of the Co1–Co2 pairs at 2.49 Å and in all of the Co2–Co2 pairs at 2.52 Å.", "This is the lowest state found from 78 collinear starts. The list's distances and energies, per Co, are from rougher runs with fewer k-points, on the structure relaxed from parallel spins. With the two compared states relaxed and with the full k-points, this state lies 6.2 meV per Co below the state that parallel spins led to. Some spins of a parallel start turned over by themselves, so there is no relaxed parallel state to compare with. The list leaves out further states, from −4.3 up."]}}